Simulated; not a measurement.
{"formula": "TiNiAl2", "space_group": "P4/mmm", "property": "electric field gradients and quadrupole couplings", "method": {"name": "r²SCAN", "program": "our DFT code", "known_error": "In our tests on 74 crystals, 83 quadrupole couplings of various elements lay typically 10% from the measured ones, and within 25% four times in five, though small ones can be far off."}, "notes": ["The gradients are for atoms at rest. Vzz is the tensor's principal value of largest size. A coupling is the size of eQVzz/h, for the isotope's tabulated quadrupole moment Q (Stone, IAEA, INDC(NDS)-0833, 2021).", "The gradient at Ni is less sure than the known error says. In our repeats of gradients over 0.3 × 10²¹ V/m² that passed our other checks, our DFT code's and VASP's sizes differed by over a quarter at 17 of 48 sites of Ni and 12 of 44 of Ir, against 4% of all others."], "caution": "Some of these results are doubtful; see the notes after them.", "structure": {"cell": {"a": 2.842, "c": 6.854}, "sites": [["Ti", "1a", 0, 0, 0], ["Ni", "1b", 0, 0, 0.5], ["Al", "2h", 0.5, 0.5, 0.2887]], "relaxed_in": "r²SCAN", "starting_structure": "a calculated one from the Alexandria database"}, "values": {"sites": {"Ti": {"Vzz_1e21_V_per_m2": 3.12, "asymmetry": 0.0, "isotope": "49Ti", "quadrupole_coupling_size_MHz": 18.6, "highest_NQR_line_MHz": 3.99}, "Ni": {"Vzz_1e21_V_per_m2": 1.65, "asymmetry": 0.0, "isotope": "61Ni", "quadrupole_coupling_size_MHz": 6.46, "highest_NQR_line_MHz": 3.23}, "Al": {"Vzz_1e21_V_per_m2": -0.94, "asymmetry": 0.0, "Vzz_axis": "along c", "isotope": "27Al", "quadrupole_coupling_size_MHz": 3.33, "highest_NQR_line_MHz": 0.998}}}, "ground_state": {"method": "r²SCAN", "program": "our DFT code", "energy_above_hull_meV_per_atom": 14, "magnetic_order": "none"}, "notes_on_the_results": {"notes": ["By Löwdin's projections, Al's p orbital along the axis of Vzz holds 0.89 electrons, and the two across it 0.80 each on average. These counts move charge from anions to cations, so they compare only between sites with like neighbours, and to about 0.03 electron. In our tests an imbalance of under 0.2 electron followed the gradient poorly.", "At Ti and Ni, a coarser mesh of k-points may change the gradient by up to a quarter, or by 0.04 × 10²¹ V/m² where it is small."]}, "run_times": {"this_property": ["Our DFT code, r²SCAN single point with electric field gradients (4 atoms, 17,600 k-points): 14 s on 16 vCPUs (AMD EPYC).", "Our DFT code, r²SCAN single point with electric field gradients (4 atoms, 7,056 k-points): 18 s on 4 vCPUs (AMD EPYC).", "Our DFT code, r²SCAN single point (4 atoms, 3,888 k-points): 11 s on 4 vCPUs (AMD EPYC).", "Together these used 5.7 vCPU-minutes."]}}